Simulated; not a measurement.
{"formula": "Re2C", "space_group": "P6_3/mmc", "property": "relaxed structure and ground state", "method": {"name": "rev-vdW-DF2", "program": "VASP 6.6.1", "in_general": "The crystal is relaxed with density functional theory in VASP, a plane-wave PAW code, using rev-vdW-DF2, a nonlocal van der Waals functional, with spin. DFT starts from a learned potential's guess (PET-MAD or PET-OMat) where that lies near the starting structure, and from the starting structure too where the guess goes far. A few collinear magnetic orders are tried wherever a moment survives, and the relaxation keeps the starting symmetry unless such an order lowers it. All this is at 0 K, for perfectly ordered crystals, without zero-point energy, spin–orbit coupling or a Hubbard U. VASP gives the energies, forces and stresses, and our own optimiser moves the atoms and the cell, with the stress corrected for the finite cutoff."}, "structure": {"cell": {"a": 2.851, "c": 9.87}, "sites": [["Re", "4f", "1/3", "2/3", 0.6082], ["C", "2c", "1/3", "2/3", 0.25]], "relaxed_in": "rev-vdW-DF2", "starting_structure": "a calculated one from the Materials Project", "before_relaxation": {"space_group": "P6_3/mmc", "cell": {"a": 2.856, "c": 9.863}, "sites": [["Re", "4f", "1/3", "2/3", 0.6083], ["C", "2c", "1/3", "2/3", 0.25]]}}, "values": {"volume_Å3_per_atom": 11.58, "density_g_per_cm3": 18.37, "formation_energy_eV_per_atom": -0.09, "band_gap_eV": 0.0, "magnetic_order": "none"}, "notes_on_the_results": {"notes": ["Relaxed Re₂C: space group P6_3/mmc, 6 atoms in the primitive cell, 11.58 Å³ per atom, 18.37 g/cm³", "Neighbours: Re has 3 C at 2.16 Å and 10 Re (3 at 2.70, 1 at 2.80 and 6 at 2.85 Å). C has 6 Re at 2.16 Å [CRe₆ trigonal prism].", "Formation energy: −0.090 eV per atom, from hcp Re (space group P6_3/mmc) and graphite (space group P6_3/mmc).", "Magnetism: no moments. No lower state came from starting with parallel spins.", "Band gap (rev-vdW-DF2): none, so it is a metal. The density of states at the Fermi level, averaged over about 0.1 eV, is 0.24 per eV per atom."]}, "run_times": {"this_calculation": ["VASP, rev-vdW-DF2 single point, 4 runs (6 atoms): from 23 s (98 k-points, spin-polarised, light settings) to 50 s (784 k-points) on 16 vCPUs, summing to 2.4 min.", "The learned potential PET-OMat, finite-difference Hessian to precondition DFT's relaxation (6 atoms): 10 s on 4 vCPUs (AMD EPYC).", "VASP, rev-vdW-DF2 relaxation (6 atoms, 363 k-points, 3 steps): 74 s on 16 vCPUs (Intel Xeon).", "VASP, rev-vdW-DF2 single point with band energies (6 atoms, 784 k-points, bands at 148 k-points): 73 s on 16 vCPUs (Intel Xeon).", "Together these used 78 vCPU-minutes."]}}